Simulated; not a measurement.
{"material": "KTa₀.₅Nb₀.₅O₃/AgTaO₃ on KTa₀.₅Nb₀.₅O₃(001)", "family": "junctions of perovskite oxides", "design": {"substrate": "KTa0.5Nb0.5O3", "face": "001", "first": "KTa0.5Nb0.5O3", "second": "AgTaO3"}, "junction": "KTa₀.₅Nb₀.₅O₃/AgTaO₃ on KTa₀.₅Nb₀.₅O₃(001)", "structure": "perovskite", "substrate": "KTa₀.₅Nb₀.₅O₃", "face": "(001)", "method": {"program": "dft", "version": "0.2.0 for most permittivities and relaxations of superlattices", "settings": "PAW at 520 eV. Each layer is relaxed in r²SCAN as a strained bulk crystal. Its band edges are those of a dielectric-dependent hybrid, which is PBE0 with its share of exact exchange set once to the inverse of the layer's electronic permittivity in r²SCAN. r²SCAN adds the shifts from a finer k-mesh and from spin–orbit coupling. The potentials at the atoms of an r²SCAN superlattice line up the two layers, whose middles are held while the interfaces relax, and the barriers are the mean of its two interfaces'."}, "check_against_measurements": {"summary": "The barrier for holes was compared with five measured junctions (Schafranek et al., 2011; Treske et al., 2015; Baniecki et al., 2017; Kim et al., 2019; Hoffmann et al., 2026), which are too few for a verdict. Two of the five are photoemission values that their authors think 0.3 and 0.4 eV too small, and two more junctions were left out since laboratories disagree. Its mean error was 0.58 eV in a value, more than the measured values' mean size of 0.34 eV, and 0.43 eV in a change between two junctions, which beats predicting no change (0.73 eV) only through one of the five. Two barriers calculated as 1.1 eV were measured as 0.16 and 0.30 eV, and one calculated as −0.54 eV as 0.15 eV. HSE06, which hadn't been chosen beforehand, did better on the same five, with 0.37 eV in a value and 0.16 eV in a change. The barrier for electrons did worse than predicting no change, with a mean error of 1.2 eV on six junctions, whose values were derived from valence offsets and gaps, or from tunnelling fits that their authors call underestimates (Kim et al., 2017 and 2019; Cho et al., 2021). Alloys and the gaps are unchecked.", "properties": {"barrier for holes": {"bar": "missed, with too few cases, an error in a change of 0.43 eV, against a bar of 0.35 and 0.73 for predicting no change, and an error in a value of 0.58 eV, against a bar of 0.17", "least_change_taken_as_resolved": "0.75 eV"}}, "failed": {"barrier for electrons": "an error in a change of 0.83 eV, against a bar of 0.13 and 0.27 for predicting no change"}}, "warnings": "An alloy is one small ordered cell, the interfaces are undoped, and the atoms don't vibrate. Whether a layer could be grown, or would relax its strain, separate or take another structure, is untested. Each bulk layer keeps a centre of inversion, so a ferroelectric is calculated unpolarised. The superlattice's free planes can polarise. In five junctions with a titanate, barring their moves in the plane changed the r²SCAN line-up by up to 0.05 eV. Relaxed in the DFT code's r²SCAN, eleven alloys' lattice constants lay from 0.1% below to 0.8% above the interpolated ones, so an alloy's strains can be out by that much. Two B cations in equal amounts are in rock-salt order, whose gap may be far from a random alloy's. The layers share an AO plane at one interface and a BO₂ plane at the other, and the barriers are the mean of the two. Those planes leave no charge even where the cations' valences differ, so any electron gas is left out.", "definitions": "The barrier for electrons is the second layer's conduction edge less the first's, and that for holes is the first's valence edge less the second's. Of the four methods, the last is the result, and the only one that the check against measurements speaks of. The substrate only sets the lattice in the plane. Strain is positive under tension, against a lattice that in an alloy is interpolated linearly between calculated ones.", "barriers_from_the_first_layer_into_the_second_eV": {"r²SCAN": {"electrons": 0.442, "holes": -0.446}, "HSE06": {"electrons": 0.514, "holes": -0.379}, "dielectric-dependent hybrid": {"electrons": 0.455, "holes": -0.495}, "that hybrid with spin–orbit coupling": {"electrons": 0.519, "holes": -0.579}}, "calculated_alignment": "staggered (type II)", "layers": [{"material": "KTa₀.₅Nb₀.₅O₃", "is_an_ordered_model_of_an_alloy": true, "strains_along_the_cell_vectors_in_the_plane_percent": [0.0, 0.0], "principal_strains_in_the_plane_percent": [0.0, 0.0], "strain_along_the_growth_percent": 0.01, "mean_bonds_A": {"Ta–O": 1.995, "Nb–O": 1.998}, "mean_B_O_B_angles_degrees": {"in the plane": 180.0, "across the plane": 180.0}, "electronic_permittivity_r2scan": 5.31, "share_of_exact_exchange": 0.188, "orbitals_of_the_edges_r2scan": {"valence": {"O 2p": 1.0}, "conduction": {"Ta 5d": 0.425, "Nb 4d": 0.57}}, "gap_eV": {"r²SCAN": 2.243, "HSE06": 3.16, "dielectric-dependent hybrid": 3.372, "that hybrid with spin–orbit coupling": 3.288}, "structure_before_relaxing_A": {"symbols": ["O", "O", "O", "O", "O", "O", "O", "O", "O", "O", "O", "O", "Ta", "Nb", "Nb", "Ta", "K", "K", "K", "K"], "cell": [[5.647, 0.0, 0.0], [0.0, 5.647, 0.0], [0.0, 0.0, 7.986]], "positions": [[1.270575, 1.552925, -0.199652], [4.094075, 1.270575, 0.199652], [1.552925, 4.376425, -0.199652], [4.376425, 4.094075, 0.199652], [0.282348, 0.0, 1.9965], [2.541152, 2.8235, 1.9965], [1.270575, 1.552925, 4.192652], [4.094075, 1.270575, 3.793348], [1.552925, 4.376425, 4.192652], [4.376425, 4.094075, 3.793348], [-0.282348, 0.0, 5.9895], [3.105848, 2.8235, 5.9895], [0.0, 0.0, 0.0], [2.8235, 2.8235, 0.0], [0.0, 0.0, 3.993], [2.8235, 2.8235, 3.993], [2.8235, 0.0, 1.9965], [0.0, 2.8235, 1.9965], [2.8235, 0.0, 5.9895], [0.0, 2.8235, 5.9895]]}, "structure_after_relaxing_A": {"symbols": ["O", "O", "O", "O", "O", "O", "O", "O", "O", "O", "O", "O", "Ta", "Nb", "Nb", "Ta", "K", "K", "K", "K"], "cell": [[5.647, 0.0, 0.0], [0.0, 5.647, 0.0], [-1.2e-05, 0.0, 7.986688]], "positions": [[1.410686, 1.41068, 7.986682], [4.236313, 1.410696, -1e-06], [1.410675, 4.236304, 7.986689], [4.236302, 4.23632, 6e-06], [-4e-06, 1e-05, 1.995124], [2.823498, 2.82351, 1.99822], [1.412807, 1.412804, 3.993343], [4.234192, 1.41282, 3.993338], [1.412796, 4.23418, 3.99335], [4.234181, 4.234196, 3.993345], [5.646992, -1e-05, 5.991564], [2.823489, 2.82349, 5.988467], [-0.0, -0.0, -0.0], [2.8235, 2.8235, 0.0], [-6e-06, -0.0, 3.993344], [2.823494, 2.8235, 3.993344], [2.823507, 3e-06, 1.99668], [-1.3e-05, 2.823503, 1.996664], [2.823481, -3e-06, 5.990008], [1e-06, 2.823497, 5.990024]]}}, {"material": "AgTaO₃", "is_an_ordered_model_of_an_alloy": false, "strains_along_the_cell_vectors_in_the_plane_percent": [1.67, 1.67], "principal_strains_in_the_plane_percent": [1.67, 1.67], "strain_along_the_growth_percent": -0.94, "mean_bonds_A": {"Ta–O": 2.001}, "mean_B_O_B_angles_degrees": {"in the plane": 165.9, "across the plane": 158.9}, "electronic_permittivity_r2scan": 5.93, "share_of_exact_exchange": 0.169, "orbitals_of_the_edges_r2scan": {"valence": {"O 2p": 0.606, "Ag 4d": 0.394}, "conduction": {"Ta 5d": 0.999}}, "gap_eV": {"r²SCAN": 2.239, "HSE06": 3.295, "dielectric-dependent hybrid": 3.332, "that hybrid with spin–orbit coupling": 3.228}, "structure_before_relaxing_A": {"symbols": ["O", "O", "O", "O", "O", "O", "O", "O", "O", "O", "O", "O", "Ta", "Ta", "Ta", "Ta", "Ag", "Ag", "Ag", "Ag"], "cell": [[5.647, 0.0, 0.0], [0.0, 5.647, 0.0], [0.0, 0.0, 7.776134]], "positions": [[1.270575, 1.552925, -0.194417], [4.094075, 1.270575, 0.194417], [1.552925, 4.376425, -0.194417], [4.376425, 4.094075, 0.194417], [0.282331, 0.0, 1.944034], [2.541169, 2.8235, 1.944034], [1.270575, 1.552925, 4.082484], [4.094075, 1.270575, 3.69365], [1.552925, 4.376425, 4.082484], [4.376425, 4.094075, 3.69365], [-0.282331, 0.0, 5.832101], [3.105831, 2.8235, 5.832101], [0.0, 0.0, 0.0], [2.8235, 2.8235, 0.0], [0.0, 0.0, 3.888067], [2.8235, 2.8235, 3.888067], [2.8235, 0.0, 1.944034], [0.0, 2.8235, 1.944034], [2.8235, 0.0, 5.832101], [0.0, 2.8235, 5.832101]]}, "structure_after_relaxing_A": {"symbols": ["O", "O", "O", "O", "O", "O", "O", "O", "O", "O", "O", "O", "Ta", "Ta", "Ta", "Ta", "Ag", "Ag", "Ag", "Ag"], "cell": [[5.647, 0.0, 0.0], [0.0, 5.647, 0.0], [0.0, 0.0, 7.779864]], "positions": [[1.410571, 1.412862, 7.53213], [4.234071, 1.410638, 0.247734], [1.412929, 4.236362, 7.53213], [4.236429, 4.234138, 0.247734], [0.362929, 0.00046, 1.944966], [2.460571, 2.82396, 1.944966], [1.410571, 1.412862, 4.137665], [4.234071, 1.410638, 3.642198], [1.412929, 4.236362, 4.137665], [4.236429, 4.234138, 3.642198], [5.284071, -0.00046, 5.834898], [3.186429, 2.82304, 5.834898], [0.0, 0.0, -0.0], [2.8235, 2.8235, -0.0], [0.0, 0.0, 3.889932], [2.8235, 2.8235, 3.889932], [2.842609, 0.000128, 1.944966], [-0.019109, 2.823628, 1.944966], [2.804391, -0.000128, 5.834898], [0.019109, 2.823372, 5.834898]]}}], "superlattice": {"thicknesses_A": {"AgTaO₃": 21.4, "KTa₀.₅Nb₀.₅O₃": 26.0}, "atoms_held": [1, 3, 6, 8, 11, 14, 17, 20, 23, 26, 29, 31, 34, 36, 39, 42, 45, 48, 51, 53, 56, 59, 63, 66, 70, 73, 76, 79, 82, 85, 89, 92, 95, 98, 102, 105, 108, 111, 115, 118], "structure_before_relaxing_A": {"symbols": ["O", "O", "O", "O", "O", "O", "O", "O", "O", "O", "O", "O", "O", "O", "O", "O", "O", "O", "O", "O", "O", "O", "O", "O", "O", "O", "O", "O", "O", "O", "O", "O", "O", "Ta", "Ta", "Ta", "Ta", "Ta", "Ta", "Ta", "Ta", "Ta", "Ta", "Ta", "Ag", "Ag", "Ag", "Ag", "Ag", "Ag", "Ag", "Ag", "Ag", "Ag", "Ag", "O", "O", "O", "O", "O", "O", "O", "O", "O", "O", "O", "O", "O", "O", "O", "O", "O", "O", "O", "O", "O", "O", "O", "O", "O", "O", "O", "O", "O", "O", "O", "O", "O", "O", "O", "O", "O", "O", "O", "Ta", "Ta", "Ta", "Nb", "Nb", "Nb", "Nb", "Nb", "Nb", "Nb", "Ta", "Ta", "Ta", "K", "K", "K", "K", "K", "K", "K", "K", "K", "K", "K", "K", "K"], "cell": [[5.647, 0.0, 0.0], [0.0, 5.647, 0.0], [-3.9e-05, 0.0, 47.351362]], "positions": [[1.410532, 1.412862, 47.103628], [1.410571, 1.412862, 7.53213], [1.410571, 1.412862, 15.311994], [4.234071, 1.410638, 8.027598], [4.234071, 1.410638, 15.807462], [1.41289, 4.236362, 47.103628], [1.412929, 4.236362, 7.53213], [1.412929, 4.236362, 15.311994], [4.236429, 4.234138, 8.027598], [4.236429, 4.234138, 15.807462], [0.362929, 0.00046, 1.944966], [0.362929, 0.00046, 9.72483], [0.362929, 0.00046, 17.504694], [2.460571, 2.82396, 1.944966], [2.460571, 2.82396, 9.72483], [2.460571, 2.82396, 17.504694], [1.410571, 1.412862, 4.137665], [1.410571, 1.412862, 11.917529], [1.410571, 1.412862, 19.697393], [4.234071, 1.410638, 3.642198], [4.234071, 1.410638, 11.422062], [4.234071, 1.410638, 19.201926], [1.412929, 4.236362, 4.137665], [1.412929, 4.236362, 11.917529], [1.412929, 4.236362, 19.697393], [4.236429, 4.234138, 3.642198], [4.236429, 4.234138, 11.422062], [4.236429, 4.234138, 19.201926], [5.284071, 5.64654, 5.834898], [5.284071, 5.64654, 13.614762], [3.186429, 2.82304, 5.834898], [3.186429, 2.82304, 13.614762], [3.186429, 2.82304, 21.394626], [0.0, 0.0, 0.0], [0.0, 0.0, 7.779864], [0.0, 0.0, 15.559728], [2.8235, 2.8235, 7.779864], [2.8235, 2.8235, 15.559728], [0.0, 0.0, 3.889932], [0.0, 0.0, 11.669796], [0.0, 0.0, 19.44966], [2.8235, 2.8235, 3.889932], [2.8235, 2.8235, 11.669796], [2.8235, 2.8235, 19.44966], [2.842609, 0.000128, 1.944966], [2.842609, 0.000128, 9.72483], [2.842609, 0.000128, 17.504694], [5.627891, 2.823628, 1.944966], [5.627891, 2.823628, 9.72483], [5.627891, 2.823628, 17.504694], [2.804391, 5.646872, 5.834898], [2.804391, 5.646872, 13.614762], [0.019109, 2.823372, 5.834898], [0.019109, 2.823372, 13.614762], [0.019109, 2.823372, 21.394626], [1.410695, 1.41068, 23.391292], [1.410683, 1.41068, 31.37798], [1.410671, 1.41068, 39.364668], [4.23631, 1.410696, 23.391297], [4.236298, 1.410696, 31.377985], [4.236286, 1.410696, 39.364673], [4.236313, 1.410696, -1e-06], [1.410684, 4.236304, 23.391299], [1.410672, 4.236304, 31.377987], [1.41066, 4.236304, 39.364675], [4.236299, 4.23632, 23.391304], [4.236287, 4.23632, 31.377992], [4.236275, 4.23632, 39.36468], [4.236302, 4.23632, 6e-06], [-7e-06, 1e-05, 25.386422], [-1.9e-05, 1e-05, 33.37311], [-3.1e-05, 1e-05, 41.359798], [2.823495, 2.82351, 25.389518], [2.823483, 2.82351, 33.376206], [2.823471, 2.82351, 41.362894], [1.412804, 1.412804, 27.384641], [1.412792, 1.412804, 35.371329], [1.41278, 1.412804, 43.358017], [4.234189, 1.41282, 27.384636], [4.234177, 1.41282, 35.371324], [4.234165, 1.41282, 43.358012], [1.412793, 4.23418, 27.384648], [1.412781, 4.23418, 35.371336], [1.412769, 4.23418, 43.358024], [4.234178, 4.234196, 27.384643], [4.234166, 4.234196, 35.371331], [4.234154, 4.234196, 43.358019], [1e-06, 5.64699, 21.396174], [-1.1e-05, 5.64699, 29.382862], [-2.3e-05, 5.64699, 37.36955], [-3.5e-05, 5.64699, 45.356238], [2.823486, 2.82349, 29.379765], [2.823474, 2.82349, 37.366453], [2.823462, 2.82349, 45.353141], [-3e-06, -0.0, 23.391298], [-1.5e-05, -0.0, 31.377986], [-2.7e-05, -0.0, 39.364674], [2.823497, 2.8235, 23.391298], [2.823485, 2.8235, 31.377986], [2.823473, 2.8235, 39.364674], [2.8235, 2.8235, 0.0], [-9e-06, -0.0, 27.384642], [-2.1e-05, -0.0, 35.37133], [-3.3e-05, -0.0, 43.358018], [2.823491, 2.8235, 27.384642], [2.823479, 2.8235, 35.37133], [2.823467, 2.8235, 43.358018], [2.823504, 3e-06, 25.387978], [2.823492, 3e-06, 33.374666], [2.82348, 3e-06, 41.361354], [-1.6e-05, 2.823503, 25.387962], [-2.8e-05, 2.823503, 33.37465], [5.64696, 2.823503, 41.361338], [2.82349, 5.646997, 21.394618], [2.823478, 5.646997, 29.381306], [2.823466, 5.646997, 37.367994], [2.823454, 5.646997, 45.354682], [-2e-06, 2.823497, 29.381322], [-1.4e-05, 2.823497, 37.36801], [-2.6e-05, 2.823497, 45.354698]]}, "structure_after_relaxing_A": {"symbols": ["O", "O", "O", "O", "O", "O", "O", "O", "O", "O", "O", "O", "O", "O", "O", "O", "O", "O", "O", "O", "O", "O", "O", "O", "O", "O", "O", "O", "O", "O", "O", "O", "O", "Ta", "Ta", "Ta", "Ta", "Ta", "Ta", "Ta", "Ta", "Ta", "Ta", "Ta", "Ag", "Ag", "Ag", "Ag", "Ag", "Ag", "Ag", "Ag", "Ag", "Ag", "Ag", "O", "O", "O", "O", "O", "O", "O", "O", "O", "O", "O", "O", "O", "O", "O", "O", "O", "O", "O", "O", "O", "O", "O", "O", "O", "O", "O", "O", "O", "O", "O", "O", "O", "O", "O", "O", "O", "O", "O", "Ta", "Ta", "Ta", "Nb", "Nb", "Nb", "Nb", "Nb", "Nb", "Nb", "Ta", "Ta", "Ta", "K", "K", "K", "K", "K", "K", "K", "K", "K", "K", "K", "K", "K"], "cell": [[5.647, 0.0, 0.0], [0.0, 5.647, 0.0], [-3.9e-05, 0.0, 47.351362]], "positions": [[1.416962, 1.388301, 47.216232], [1.410571, 1.412862, 7.53213], [1.292272, 1.531606, 15.327501], [4.234071, 1.410638, 8.027598], [4.094915, 1.273882, 15.785887], [1.431135, 4.219704, 47.2253], [1.412929, 4.236362, 7.53213], [1.531992, 4.355449, 15.330592], [4.236429, 4.234138, 8.027598], [4.378678, 4.097064, 15.790788], [0.279674, -0.027405, 1.943556], [0.362929, 0.00046, 9.72483], [0.291822, 0.074388, 17.497216], [2.568338, 2.773987, 1.948575], [2.460571, 2.82396, 9.72483], [2.537645, 2.889303, 17.492717], [1.554806, 1.287021, 4.110118], [1.410571, 1.412862, 11.917529], [1.367615, 1.47166, 19.609465], [4.390697, 1.535502, 3.676611], [4.234071, 1.410638, 11.422062], [4.194644, 1.433075, 19.30961], [1.314322, 4.108192, 4.09749], [1.412929, 4.236362, 11.917529], [1.38381, 4.258266, 19.595416], [4.127555, 4.364019, 3.667161], [4.236429, 4.234138, 11.422062], [4.203022, 4.288991, 19.311297], [5.306326, 5.656259, 5.832385], [5.284071, 5.64654, 13.614762], [3.173012, 2.835339, 5.839675], [3.186429, 2.82304, 13.614762], [2.991424, 2.851681, 21.425573], [-0.090814, -0.022998, -0.001754], [0.0, 0.0, 7.779864], [0.004659, -0.136287, 15.554586], [2.8235, 2.8235, 7.779864], [2.813266, 2.686828, 15.553217], [0.138339, -0.008474, 3.908639], [0.0, 0.0, 11.669796], [-0.010391, -0.062523, 19.447526], [2.971787, 2.838126, 3.873045], [2.8235, 2.8235, 11.669796], [2.777814, 2.766104, 19.44979], [2.852564, 0.018508, 1.932753], [2.842609, 0.000128, 9.72483], [2.834092, -0.072734, 17.504411], [5.648786, 2.814143, 1.913291], [5.627891, 2.823628, 9.72483], [5.606875, 2.743998, 17.526367], [2.848397, 5.641322, 5.853429], [2.804391, 5.646872, 13.614762], [0.055949, 2.79802, 5.832517], [0.019109, 2.823372, 13.614762], [-0.070804, 2.802514, 21.433134], [1.4264, 1.431607, 23.360087], [1.410683, 1.41068, 31.37798], [1.43464, 1.404621, 39.359145], [4.246692, 1.42353, 23.453868], [4.236298, 1.410696, 31.377985], [4.259356, 1.404504, 39.36714], [4.244547, 1.377054, 47.43666], [1.422185, 4.249129, 23.359212], [1.410672, 4.236304, 31.377987], [1.434508, 4.230225, 39.359943], [4.248558, 4.258951, 23.451954], [4.236287, 4.23632, 31.377992], [4.260096, 4.229875, 39.366662], [4.26042, 4.198052, 0.09266], [0.044423, 0.014709, 25.39675], [-1.9e-05, 1e-05, 33.37311], [0.025995, -0.010744, 41.356282], [2.81058, 2.838431, 25.39384], [2.823483, 2.82351, 33.376206], [2.824973, 2.811916, 41.359919], [1.43455, 1.422716, 27.399835], [1.412792, 1.412804, 35.371329], [1.427256, 1.398487, 43.374394], [4.255727, 1.42111, 27.379665], [4.234177, 1.41282, 35.371324], [4.2503, 1.394726, 43.329793], [1.43425, 4.242709, 27.400233], [1.412781, 4.23418, 35.371336], [1.426772, 4.216858, 43.373293], [4.255931, 4.244347, 27.379554], [4.234166, 4.234196, 35.371331], [4.249596, 4.22112, 43.328042], [-0.099496, 5.685171, 21.421981], [0.001697, 5.652025, 29.385452], [-2.3e-05, 5.64699, 37.36955], [-0.059088, 5.622418, 45.355846], [2.840006, 2.828686, 29.382172], [2.823474, 2.82349, 37.366453], [2.897049, 2.805093, 45.335832], [-0.106089, 0.010133, 23.405043], [-1.5e-05, 0.0, 31.377986], [-0.085914, -0.003595, 39.364046], [2.725507, 2.833819, 23.398999], [2.823485, 2.8235, 31.377986], [2.733395, 2.819839, 39.362915], [2.688438, 2.802915, -0.023747], [-0.09353, 0.00903, 27.388048], [-2.1e-05, 0.0, 35.37133], [-0.104978, -0.014743, 43.35118], [2.729907, 2.832585, 27.389863], [2.823479, 2.8235, 35.37133], [2.727732, 2.809242, 43.352267], [2.77378, 0.011459, 25.398474], [2.823492, 3e-06, 33.374666], [2.776884, -0.00936, 41.357048], [-0.04738, 2.835352, 25.39323], [5.646972, 2.823503, 33.37465], [5.602425, 2.81413, 41.355416], [2.796513, 5.646466, 21.430031], [2.800627, 5.651511, 29.389134], [2.823466, 5.646997, 37.367994], [2.777012, 5.629335, 45.337309], [-0.020731, 2.827961, 29.388589], [-1.4e-05, 2.823497, 37.36801], [-0.059718, 2.8038, 45.344843]]}}, "run_times": ["r²SCAN relaxation of a strained layer in the DFT code, 4 runs (20 atoms): 31 to 78 s each on 16 vCPUs (AMD EPYC, Intel Xeon).", "r²SCAN bands and permittivity of a strained layer in the DFT code, 2 runs (20 atoms): 55 to 110 s each on 16 vCPUs (AMD EPYC, Intel Xeon).", "r²SCAN, HSE06, dielectric-dependent hybrid and spin–orbit levels of a strained layer in the DFT code, 2 runs (20 atoms): 58 to 173 s each on 16 vCPUs (AMD EPYC, Intel Xeon).", "r²SCAN relaxation of the superlattice (120 atoms): 634 s on 16 vCPUs (Intel Xeon)."]}